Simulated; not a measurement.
{"formula": "Zr2GeSiTe2", "space_group": "P-4m2", "property": "Bader charges", "method": {"name": "r²SCAN+rVV10, with Bader's analysis of the density", "program": "our DFT code", "known_error": "In our tests on over 100 crystals, our DFT code's and VASP's mean charges of an element differed by 0.01 e in the median, and by about 0.3 e at most, in perchlorates, where our DFT code's match a calculation with all the electrons."}, "notes": ["A Bader charge is not an oxidation state: in a salt it's usually smaller, and in an alloy it also counts how the atoms share the space.", "Our own script averages the atoms' charges, and gives any maximum of the density on a bond between two like atoms of a non-metal or metalloid to those atoms.", "Electrons between the atoms, as in an electride, count as an atom's unless the density has a maximum there.", "The values leave out spin–orbit coupling."], "structure": {"cell": {"a": 3.724, "c": 9.775}, "sites": [["Zr", "2g", 0, 0.5, 0.219], ["Ge", "1a", 0, 0, 0], ["Si", "1b", 0.5, 0.5, 0], ["Te", "2g", 0, 0.5, 0.647]], "relaxed_in": "r²SCAN+rVV10", "starting_structure": "a calculated one from the Open Quantum Materials Database"}, "values": {"mean_charges_e": {"Zr": 1.6, "Ge": -0.73, "Si": -0.58, "Te": -0.94}, "mean_basin_volumes_Å3": {"Zr": 14.7, "Ge": 20.0, "Si": 19.2, "Te": 33.5}}, "ground_state": {"method": "r²SCAN+rVV10", "program": "our DFT code", "energy_above_hull_meV_per_atom": 4, "magnetic_order": "none"}, "run_times": {"this_property": ["Our DFT code, r²SCAN+rVV10 single point with Bader charges (6 atoms, 845 k-points): 23 s on 4 vCPUs (AMD EPYC)."]}}